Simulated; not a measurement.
{"formula": "ZrPdSn", "space_group": "F-43m", "property": "large polarons", "method": {"name": "r²SCAN, by Fröhlich's model and Feynman's solution of it, from the band masses, the Born charges and the vibrations at Γ", "program": "dft", "known_error": "In our tests on six simple semiconductors and halides, the electrons' coupling lay within 20% of the value that follows from measurements in five (listed by Devreese, arXiv:cond-mat/0004497) and was half of it in CuCl (whose measured phonon we took from memory), and holes, edges of d or f bands and compounds of Pb, Bi or Po weren't tested."}, "notes": ["Spin–orbit coupling is left out. Where an edge is made of the levels of Sn, other than s levels, it can change that carrier's mass severalfold, and the other values change with the mass.", "Masses are in electron masses, at the polar phonons' energy from each band edge, and α is the Fröhlich coupling. The model leaves out short-range forces, which can trap a carrier whatever its α.", "The remaining notes are on the crystal's structure and ground state.", "In an intermetallic compound, boride, carbide or silicide of a transition metal, the gap in r²SCAN can be too wide as well as too narrow."], "caution": "Some of these results are doubtful; see the notes after them.", "structure": {"cell": {"a": 6.357}, "sites": [["Zr", "4a", 0, 0, 0], ["Pd", "4c", 0.25, 0.25, 0.25], ["Sn", "4b", 0.5, 0.5, 0.5]], "relaxed_in": "r²SCAN", "starting_structure": "a calculated one from the Materials Project"}, "values": {"electron_frohlich_coupling": 0.179, "electron_polaron_binding_meV": 4.8, "electron_polaron_mass_m_e": 0.59, "hole_frohlich_coupling": 0.215, "hole_polaron_binding_meV": 5.7, "hole_polaron_mass_m_e": 0.81, "mean_longitudinal_polar_phonon_meV": 27}, "ground_state": {"method": "r²SCAN", "program": "dft", "energy_above_hull_meV_per_atom": 0, "magnetic_order": "none"}, "notes_on_the_results": {"notes": ["ε∞ is 18.29 and ε₀ is 22.3, and 1/ε∞ − 1/ε₀, as a mean over directions, is 0.00989. The longitudinal polar modes that screen most lie at about 27 meV.", "Electrons, at X: the conductivity mass is 0.57, and α uses ⟨√m⟩² = 0.64. Summed over the polar modes, α is 0.18, and with a mean phonon of 27 meV the length √(ħ/2mω) is 14.9 Å. The polaron is bound by 4.8 meV, and its mass is 0.59. With the band's anisotropy, the coupling adds to the polaron's mass, to first order, as α = 0.21 would in a round band. By direction and band, the masses run from about 0.40 to 2.3 or more, so one mass stands for them only roughly.", "Holes, at Γ: the conductivity mass is 0.78, and α uses ⟨√m⟩² = 0.92, over 3 bands. Summed over the polar modes, α is 0.21, and with a mean phonon of 27 meV the length √(ħ/2mω) is 12.5 Å. The polaron is bound by 5.7 meV, and its mass is 0.81. By direction and band, the masses run from about 0.22 to 4.7 or more, so one mass stands for them only roughly.", "Each band within 0.12 eV of an edge is calculated out to 0.4 Å⁻¹ from it, and interpolated smoothly between the calculated directions. The conductivity mass is from the carriers' mean squared speed in those bands, by Boltzmann's weights. Their kT is set to two fifths of the phonons' energy, so that a parabolic band's current would be carried at that energy.", "For the coupling and the range of masses, a band is taken as a parabola in each direction, which understates α and the polaron's mass where it flattens further out. Where it doesn't reach the phonons' energy, the parabola is fitted where it comes nearest to that, and is rough. In the coupling, a split-off band counts by its Boltzmann factor at 300 K, or is left out if it's over 0.04 eV away and flat in some direction. A polaron's mass is the conductivity mass times the factor that Feynman's whole solution gives for the ellipsoid that best fits its band.", "With so narrow a calculated gap, ε∞ and a light band's mass can be far off, and the polarons' values with them.", "The remaining notes are on the crystal's structure and ground state.", "Learned potentials relaxed some other structures of this formula and put them higher, and DFT didn't calculate them, so one may still be lower."]}, "run_times": {"this_property": ["r²SCAN DFPT Γ-point phonons, permittivity and Born charges with their ground state (3 atoms, 7×7×7 k-mesh, further k-points of its own for the field's response): 12 s on 4 vCPUs (AMD EPYC 9R45).", "r²SCAN single point with band energies, 2 runs (3 atoms, 7×7×7 k-mesh): 8 s (bands at 56 k-points) and 8 s (bands at 49 k-points) on 4 vCPUs (AMD EPYC).", "Together these used 1.9 vCPU-minutes."]}}